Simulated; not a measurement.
{"formula": "TbFeO3", "space_group": "Pnma", "property": "relaxed structure and ground state", "method": {"name": "PBE+D3", "program": "our DFT code", "in_general": "The crystal is relaxed with density functional theory in our DFT code, a plane-wave PAW code, using PBE+D3, with spin. That is PBE, a GGA functional, with the D3(BJ) correction for dispersion forces. DFT starts from a learned potential's guess (PET-MAD or PET-OMat) where that lies near the starting structure, and from the starting structure too where the guess goes far. A few collinear magnetic orders are tried wherever a moment survives, and the relaxation keeps the starting symmetry unless such an order lowers it. All this is at 0 K, for perfectly ordered crystals, without zero-point energy, spin–orbit coupling or a Hubbard U.", "caveats": ["Holding 4f in the core can leave false steps in formation energy against La and Lu, which keep it in the valence. We haven't measured them in PBE+D3. A frozen 4f shell overstates the lanthanides' contraction. In our r²SCAN tests against measured cells, insulators' volumes were typically 2% too large with Pr or Nd and 1 to 2% too small with Dy to Tm, against 0.5% too large with Y, La or Lu.", "Our PAW files hold the 4f electrons of Tb in the core, as those of a trivalent ion, so its 4f moments and levels are left out unless a method treats that shell by name."]}, "notes": ["Tb is calculated as trivalent, with its 4f electrons held in the core, so their moment and levels are left out. Its PAW file is pslibrary's, regenerated by Quantum ESPRESSO 7.5's atomic code with an added f projector that was set by agreement with VASP.", "Holding 4f in the core can leave false steps in formation energy against La and Lu, which keep it in the valence. We haven't measured them in PBE+D3. A frozen 4f shell overstates the lanthanides' contraction. In our r²SCAN tests against measured cells, insulators' volumes were typically 2% too large with Pr or Nd and 1 to 2% too small with Dy to Tm, against 0.5% too large with Y, La or Lu."], "values": {"volume_Å3_per_atom": 11.31, "density_g_per_cm3": 7.72, "formation_energy_eV_per_atom": -2.485, "band_gap_eV": 0.53, "least_direct_gap_eV": 0.53, "magnetic_order_without_4f_moments": "antiferromagnetic", "net_spin_moment_without_4f_moments_μB_per_formula_unit": 0.0, "largest_atomic_spin_moment_without_4f_moments_μB": 3.51}, "structure": {"cell": {"a": 5.646, "b": 7.597, "c": 5.272}, "sites": [["Tb", "4c", 0.0724, 0.25, 0.4798], ["Fe", "4a", 0, 0, 0], ["O", "4c", 0.4631, 0.25, 0.6099], ["O", "8d", 0.1945, 0.5561, 0.6929]], "relaxed_in": "PBE+D3", "starting_structure": "a measured one from the Crystallography Open Database", "before_relaxation": {"space_group": "Pnma", "cell": {"a": 5.602, "b": 7.635, "c": 5.326}, "sites": [["Tb", "4c", 0.066, 0.25, 0.4815], ["Fe", "4a", 0, 0, 0], ["O", "4c", 0.458, 0.25, 0.61], ["O", "8d", 0.194, 0.553, 0.692]]}}, "measured": ["Measured at an unlisted temperature: a = 5.602 Å, b = 7.635 Å and c = 5.326 Å (Bertaut et al., Solid State Communications, 1967; COD 1008091). The relaxed volume is 0.7% smaller. In the measured cell, the relaxed fractional coordinates put every atom within 0.04 Å of its measured place."], "notes_on_the_results": {"notes": ["Relaxed TbFeO₃: space group Pnma, 20 atoms in the primitive cell, 11.31 Å³ per atom, 7.72 g/cm³", "Neighbours: Tb has 8 O at 2.25 to 2.67 Å [1 more O at 3.17 Å]. Fe has 6 O (4 at 2.00 and 2 at 2.05 Å) [FeO₆ octahedron]. O1 has 2 Fe at 2.00 Å (144° apart) and 2 Tb at 2.25 and 2.31 Å. O2 has 2 Fe at 2.00 and 2.05 Å (145° apart) and 3 Tb (1 at 2.30, 1 at 2.49 and 1 at 2.67 Å). The shortest Tb–Fe distance is 3.07 Å, Tb–Tb 3.72 Å and Fe–Fe 3.80 Å.", "Formation energy: −2.485 eV per atom, from hcp Tb (space group P6_3/mmc), ferromagnetic bcc Fe (space group Im-3m) and O₂ molecules.", "Magnetism: antiferromagnetic, with no net moment. Spins are opposed in all of the Fe–Fe pairs at 3.80 Å and in all at 3.86 Å. The spins form alternating (110) layers, 2.3 Å apart. The pairs that O bridges at over 140° are Fe–O–Fe at 3.80 Å (144°) and 3.86 Å (145°), all opposed. The moments within atomic spheres, whose radii are about 0.4 of each atom's shortest bond and so grow with it, are Fe ±3.51 μB. Tb's 4f moment is left out, since its 4f electrons are held in the core.", "This is the lowest state found from 30 collinear starts. On one structure close to the final one, rougher runs with fewer k-points give the states these energies in meV per Fe, by the share of Fe–Fe pairs that are opposed: this order (all at 3.80 Å and all at 3.86 Å), −217; none at 3.80 Å and all at 3.86 Å, −122; half at 3.80 Å and half at 3.86 Å, −61; none at 3.80 Å and half at 3.86 Å, −49; parallel, 0. With each relaxed and with the full k-points, this state lies 157 meV per Fe below parallel spins. The list leaves out further states, from −40 up. In the list, the states at −122, −61, −49 and 0 are metals.", "Band gap (PBE+D3): 0.53 eV, direct, at the zone-boundary point k = (0, 0.5, 0.5). Here k is in the reciprocal axes of the conventional cell."]}, "run_times": {"this_calculation": ["The learned potential PET-OMat, first guess at the structure, which DFT may not use (20 atoms): 7 s on 4 vCPUs (AMD EPYC).", "Our DFT code, PBE+D3 single point, 22 runs (20 atoms): from 10 s (90 k-points, light settings) to 56 s (90 k-points, spin-polarised, light settings) on 4 vCPUs, summing to 12 min.", "Our DFT code, PBE+D3 single point, 19 runs (spin-polarised): from 9 s (40 atoms, 36 k-points, light settings) to 1.9 min (40 atoms, 48 k-points, light settings) on 16 vCPUs, summing to 7.3 min.", "Our DFT code, PBE+D3 relaxation, 6 runs (20 atoms, spin-polarised): from 58 s (180 k-points, 8 steps) to 10 min (200 k-points, 11 steps) on 16 vCPUs, summing to 20 min.", "Our DFT code, PBE+D3 single point with band energies, 3 runs (20 atoms, 180 k-points, spin-polarised): from 26 s (bands at 166 k-points) to 28 s (bands at 21 k-points) on 16 vCPUs, summing to 81 s.", "s-dftd3, D3 dispersion energies at several volumes (20 atoms): 1 s on 4 vCPUs (Intel Xeon).", "Together these used 8.5 vCPU-hours."]}}